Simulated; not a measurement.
{"formula": "PuBrCl", "space_group": "P3m1", "property": "band gap", "method": {"name": "HSE06, without phonons or spin–orbit coupling", "program": "dft"}, "notes": ["HSE06 exaggerates a metal's splitting of the spins, and can make a half-metal of one that really has no such gap, or no moments.", "The calculation keeps the crystal's symmetry, so it could miss a gap that needs orbitals or charges to order, or atoms to pair.", "The remaining notes are on the crystal's structure and ground state.", "A partly filled 5f shell has several states in r²SCAN, and a calculation can end in one that is up to 0.1 eV per atom above the lowest, with another gap and another ranking of the magnetic orders. In our tests, r²SCAN's volumes for metals with moments on plutonium ran from 6% too small to 10% too large. In our tests, r²SCAN put plutonium's dihalides, Pu₂Cl₅ and Pu₂Br₅ 50 to 150 meV per atom below mixtures of the metal and the trihalide. That is doubtful, since a study of the phase diagram of Pu and PuCl₃ found no lower chloride (Los Alamos report LADC-5728).", "The ground state's moments on plutonium are the spins alone, without the orbital moments that spin–orbit coupling brings. The real moments on plutonium, and their order, may be quite different, and in many such metals they vanish.", "DFT can miss strong correlation in the 5f bands of plutonium, so the real states at the Fermi level may be quite different.", "Without a U, r²SCAN+rVV10 can turn an insulating oxide or halide with moments into a metal.", "r²SCAN+rVV10 can give a metal moments that are too large, or that the real one lacks, and can choose the wrong order."], "caution": "Some of these results are doubtful; see the notes after them.", "values": {"band_gap_eV": 0.0, "gap_of_one_spin_eV": 5.18}, "structure": {"cell": {"a": 3.848, "c": 6.657}, "sites": [["Pu", "1a", 0, 0, 0], ["Br", "1b", "1/3", "2/3", 0.2904], ["Cl", "1c", "2/3", "1/3", 0.7398]], "relaxed_in": "r²SCAN+rVV10", "starting_structure": "a calculated one from the Alexandria database"}, "ground_state": {"method": "r²SCAN+rVV10", "program": "dft", "energy_above_hull_meV_per_atom": 105, "band_gap_eV": 0.0, "band_gap_with_spin_orbit_eV": 0.0, "magnetic_order": "ferromagnetic", "kind_of_order_is_decided_in_this_method": false}, "notes_on_the_results": {"notes": ["It is a half-metal in HSE06: the minority spin has a gap of 5.18 eV, with the Fermi level about 4.4 eV above the gap's lower edge.", "HSE06's state is the lower of two that were found with the d or f orbitals filled differently, by 29 meV per atom.", "In r²SCAN+rVV10 it is a half-metal too.", "The remaining notes are on the crystal's structure and ground state.", "The magnetic order is undecided, since the lowest states are too close to rank with confidence.", "Spin–orbit coupling takes the ground state's density of states at the Fermi level from 0.46 to 0.21 per eV per atom."], "on_the_method": {"known_error": "In our tests HSE06 and r²SCAN disagreed on which magnets are half-metals, as on Co₂MnSi and Co₂FeSi, and we have no test of one spin's gap against measurement."}}, "run_times": {"this_property": ["HSE06 single point with band energies, 4 runs (3 atoms, 196 k-points, bands at 8 k-points, spin-polarised): 3.1 to 13 min each on 16 vCPUs, summing to 29 min.", "PBEsol+U single point, 3 runs (3 atoms, 36 k-points, spin-polarised): 4 to 7 s each on 4 vCPUs (Intel Xeon), summing to 16 s.", "PBEsol+U search for the lowest filling of the orbitals (3 atoms, 36 k-points, spin-polarised, light settings): 11 s on 4 vCPUs (Intel Xeon).", "HSE06 single point with band energies, with its SCF unconverged (3 atoms, 196 k-points, bands at 8 k-points, spin-polarised): 41 s on 16 vCPUs (Intel Xeon).", "Together these used 7.9 vCPU-hours."]}}